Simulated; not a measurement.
{"material": "amorphous Al₀.₉La₀.₁O₁.₅ on monolayer MoTe₂", "family": "amorphous insulators on monolayer channels", "design": {"channel": "MoTe2", "host": "Al", "guest": "La", "share": 0.1, "nitrogen": 0}, "what": "one periodic stack of amorphous Al₀.₉La₀.₁O₁.₅ and monolayer MoTe₂, with two interfaces", "formula": "Al59La7Mo12H8O103Te24", "method": "A stack is periodic, with one perfect trigonal prismatic sheet of 12 formula units between the two faces of a film of the insulator. The film was melted and quenched alone by the learned potential PET-MAD, with every mass set to 25 u, and four hydrogens on each face, which extra anions balance (two H₂O in an oxide). Restraints kept it within 21 Å, the anions apart, and each hydrogen on an anion near its face. That potential, with D3's dispersion, laid the sheet on the film and set the stack's height. Then r²SCAN+rVV10 relaxed its atoms for up to about eight steps at Γ, and r²SCAN at one other k-point lined up the sheet and the film's middle by the potentials at their atoms. The insulator's edges are medians over 6 cells of the glass alone, which PET-MAD quenched and r²SCAN relaxed. They are from PBE0 with 1/ε∞ of exact exchange, in one snapshot of PET-MAD's zero-point and 300 K vibrations. The sheet is cut from the 2H crystal, as r²SCAN+rVV10 relaxes that. Its edges are the free sheet's in HSE06, each moved as spin–orbit coupling moves r²SCAN's. The code is our DFT code, but for the crystal, the spin–orbit shifts and the glass's ε∞, which are VASP's.", "check_against_measurements": {"summary": "This method failed its check, against 20 barriers for holes by photoemission on MoS₂ and WS₂ of one or more layers. A change of insulator was 1.31 eV off (root mean square), where 0.5 was allowed and predicting no change gives 1.28. The values were 1.0 eV off, and the worst, one each of TiO₂ and ZnO, 2.5 eV. Three changes of channel on silica were 0.95 eV off, against 0.57. Six conduction edges by internal photoemission were from 0.4 eV too low to 1.4 eV too high. These figures are from before hydrogen was tethered to the anions in the melt. The channel's gap, which the barrier for electrons subtracts, is unchecked, as are the density, the permittivity and the bonds.", "properties": {}}, "caveats": ["The barriers rest on the dipoles of the film's faces, which the potential and the assumed amount of hydrogen set, and the standard errors leave that out. The potential feels no long-range field, and nothing keeps a film unpolarised. So a stack's barriers are for the film's middle, between faces whose own can differ by 2 eV. An insulator that is grown on a sheet may meet it quite differently, and its screening of the sheet's gap isn't included.", "A stack has a gap if r²SCAN gives it over 0.3 eV at its one k-point. The others are averaged in, and the mean is unsound if they are the majority.", "By our own rule, a cell is partly crystallised if its cations' strongest Bragg peak is over half a perfect crystal's. Glassy ones have 0.15 to 0.4 of it, and some lie between.", "The hybrid's gaps of these glasses can miss those of real films by about 2 eV either way. Silica's is 9.9 eV against a measured 8.9 (Afanas'ev and Stesmans, 2000).", "The quick quench leaves defects in some films, such as molecules of water, or silicon with under four anions."], "this_stack": {"electron_barrier_ev": 1.13, "hole_barrier_ev": 4.562, "r2scan_gap_at_one_k_point_ev": 1.502}, "mean_of_all_stacks": {"electron_barrier_ev": 1.752, "hole_barrier_ev": 3.939, "percent_with_a_gap": 100.0}, "partly_crystallised": false, "strongest_bragg_peak_of_the_cations": 0.126, "closest_pair_across_without_hydrogen": {"atoms": "Te–O", "angstrom": 3.13}, "hydrogens_on_no_anion": 0, "oxygens_with_two_or_more_hydrogens": 1, "quench_ps": 13.8, "structure_from_learned_potential": {"lattice_angstrom": [[12.271, 0.0, 0.0], [-6.135, 10.627, 0.0], [0.0, 0.0, 26.011]], "sites_fractional": [["Mo", 0.1874, 0.6712, 0.0734], ["Te", 0.857, 0.3382, 0.006], ["Te", 0.8545, 0.3385, 0.144], ["Mo", 0.3566, 0.0045, 0.0719], ["Te", 0.0191, 0.6714, 0.0052], ["Te", 0.0213, 0.671, 0.1432], ["Mo", 0.1879, 0.171, 0.0739], ["Te", 0.8551, 0.8391, 0.0061], ["Te", 0.8555, 0.8377, 0.1439], ["Mo", 0.3556, 0.5054, 0.0746], ["Te", 0.0217, 0.1712, 0.0056], ["Te", 0.0232, 0.171, 0.1446], ["Mo", 0.5213, 0.8377, 0.0739], ["Te", 0.188, 0.5022, 0.006], ["Te", 0.1885, 0.5059, 0.1434], ["Mo", 0.5227, 0.339, 0.0735], ["Te", 0.187, 0.0041, 0.0044], ["Te", 0.1907, 0.0027, 0.1408], ["Mo", 0.6884, 0.6711, 0.0747], ["Te", 0.3546, 0.3384, 0.0051], ["Te", 0.3553, 0.3379, 0.1427], ["Mo", 0.8566, 0.0059, 0.0753], ["Te", 0.5221, 0.6707, 0.0051], ["Te", 0.5219, 0.6721, 0.1436], ["Mo", 0.6888, 0.1724, 0.0746], ["Te", 0.3543, 0.8356, 0.0033], ["Te", 0.3543, 0.8385, 0.142], ["Mo", 0.8541, 0.5045, 0.0745], ["Te", 0.5246, 0.1732, 0.0038], ["Te", 0.52, 0.1711, 0.1424], ["Mo", 0.0212, 0.8374, 0.074], ["Te", 0.6892, 0.5063, 0.0046], ["Te", 0.6882, 0.5043, 0.1439], ["Mo", 0.0219, 0.3366, 0.0754], ["Te", 0.6902, 0.0055, 0.0059], ["Te", 0.6876, 0.0049, 0.1433], ["O", 0.7264, 0.4048, 0.3313], ["O", 0.6374, 0.1345, 0.3663], ["Al", 0.2051, 0.1243, 0.6601], ["Al", 0.4166, 0.2177, 0.7501], ["Al", 0.0192, 0.5893, 0.2926], ["O", 0.1757, 0.1094, 0.2402], ["O", 0.9763, 0.0899, 0.294], ["O", 0.5865, 0.3422, 0.5128], ["La", 0.4535, 0.5074, 0.8043], ["O", 0.0647, 0.2105, 0.8019], ["O", 0.2628, 0.3763, 0.7452], ["O", 0.5218, 0.3787, 0.7629], ["O", 0.0894, 0.0932, 0.7097], ["O", 0.6609, 0.3293, 0.42], ["O", 0.4924, 0.4037, 0.3614], ["O", 0.2505, 0.4534, 0.8465], ["O", 0.1103, 0.7739, 0.5038], ["O", 0.6755, 0.5646, 0.2719], ["O", 0.8845, 0.8382, 0.6962], ["Al", 0.519, 0.7904, 0.7154], ["O", 0.2119, 0.0654, 0.4407], ["O", 0.242, 0.8704, 0.4149], ["O", 0.5958, 0.9734, 0.5691], ["O", 0.9105, 0.3773, 0.6956], ["O", 0.7701, 0.4281, 0.7685], ["Al", 0.7472, 0.3012, 0.3718], ["Al", 0.7568, 0.9105, 0.8728], ["O", 0.9314, 0.4869, 0.5015], ["O", 0.0983, 0.1674, 0.5258], ["Al", 0.0583, 0.4768, 0.5369], ["Al", 0.25, 0.7885, 0.5356], ["Al", 0.2618, 0.5423, 0.5888], ["Al", 0.7926, 0.7089, 0.6529], ["Al", 0.4709, 0.9219, 0.6165], ["Al", 0.1741, 0.2156, 0.7559], ["Al", 0.694, 0.0349, 0.3909], ["Al", 0.7929, 0.5327, 0.2843], ["O", 0.8951, 0.6759, 0.619], ["Al", 0.994, 0.7105, 0.78], ["Al", 0.9477, 0.4813, 0.7528], ["Al", 0.2385, 0.8634, 0.3455], ["O", 0.2121, 0.6324, 0.5492], ["O", 0.0652, 0.3978, 0.4797], ["O", 0.842, 0.8278, 0.3394], ["La", 0.6111, 0.6601, 0.3262], ["Al", 0.7231, 0.1431, 0.5568], ["O", 0.7269, 0.2617, 0.5961], ["O", 0.4183, 0.6319, 0.7354], ["O", 0.8204, 0.4158, 0.8818], ["O", 0.1292, 0.8585, 0.7709], ["O", 0.9316, 0.0118, 0.6158], ["O", 0.709, 0.587, 0.405], ["O", 0.1696, 0.2013, 0.6131], ["Al", 0.639, 0.4369, 0.381], ["O", 0.2214, 0.2136, 0.3423], ["Al", 0.1095, 0.7337, 0.4358], ["O", 0.4208, 0.5993, 0.5739], ["Al", 0.4953, 0.4071, 0.5279], ["O", 0.4797, 0.0712, 0.6292], ["O", 0.4264, 0.4758, 0.6605], ["Al", 0.3163, 0.498, 0.6993], ["O", 0.6854, 0.1565, 0.6919], ["Al", 0.38, 0.2743, 0.3277], ["O", 0.8241, 0.6689, 0.5088], ["O", 0.6314, 0.9402, 0.8768], ["Al", 0.9765, 0.4427, 0.443], ["Al", 0.9298, 0.9994, 0.6825], ["O", 0.0866, 0.59, 0.4144], ["O", 0.4539, 0.1022, 0.4381], ["O", 0.9995, 0.4939, 0.5993], ["Al", 0.1567, 0.9931, 0.7997], ["O", 0.3466, 0.2294, 0.6927], ["O", 0.3327, 0.3311, 0.5196], ["Al", 0.6189, 0.2132, 0.6465], ["O", 0.9845, 0.7616, 0.4219], ["O", 0.8598, 0.7238, 0.7946], ["O", 0.0597, 0.9976, 0.8434], ["O", 0.9258, 0.6506, 0.3235], ["O", 0.9918, 0.6318, 0.7207], ["O", 0.5991, 0.3402, 0.6707], ["O", 0.6566, 0.511, 0.8526], ["O", 0.6089, 0.2446, 0.8478], ["O", 0.5609, 0.9298, 0.7521], ["O", 0.5064, 0.7824, 0.4965], ["O", 0.2684, 0.1509, 0.7842], ["Al", 0.7111, 0.409, 0.8369], ["O", 0.33, 0.7017, 0.3852], ["Al", 0.9047, 0.9895, 0.3467], ["O", 0.659, 0.9806, 0.4557], ["Al", 0.3024, 0.0019, 0.4679], ["O", 0.8218, 0.947, 0.8058], ["O", 0.9872, 0.3527, 0.8624], ["O", 0.3113, 0.5153, 0.4747], ["O", 0.8517, 0.0733, 0.7123], ["O", 0.7283, 0.8016, 0.4612], ["O", 0.8793, 0.067, 0.8883], ["O", 0.7385, 0.1264, 0.7894], ["O", 0.473, 0.7156, 0.2961], ["La", 0.0886, 0.7596, 0.654], ["Al", 0.7326, 0.9797, 0.7605], ["Al", 0.4533, 0.6208, 0.5047], ["O", 0.0236, 0.0261, 0.3929], ["O", 0.68, 0.8302, 0.7221], ["Al", 0.1826, 0.3479, 0.4927], ["O", 0.6371, 0.6823, 0.7985], ["O", 0.4058, 0.9288, 0.3378], ["O", 0.974, 0.2528, 0.6403], ["O", 0.2773, 0.0517, 0.5338], ["Al", 0.5808, 0.2292, 0.4715], ["O", 0.3789, 0.2109, 0.5995], ["O", 0.7109, 0.603, 0.7059], ["O", 0.904, 0.5257, 0.2448], ["O", 0.5619, 0.5631, 0.5026], ["La", 0.7739, 0.1933, 0.8781], ["O", 0.6282, 0.1369, 0.5048], ["O", 0.3051, 0.8678, 0.5955], ["Al", 0.178, 0.585, 0.3564], ["Al", 0.0976, 0.3705, 0.8153], ["Al", 0.6029, 0.0902, 0.7519], ["La", 0.0623, 0.273, 0.3576], ["O", 0.8588, 0.131, 0.5521], ["Al", 0.6651, 0.446, 0.7267], ["O", 0.6803, 0.7178, 0.614], ["O", 0.2311, 0.4731, 0.3701], ["O", 0.4101, 0.3, 0.2621], ["O", 0.3662, 0.1246, 0.3468], ["Al", 0.5379, 0.9525, 0.5015], ["Al", 0.9822, 0.4954, 0.8689], ["Al", 0.5316, 0.5834, 0.6124], ["Al", 0.4693, 0.0781, 0.3706], ["Al", 0.7406, 0.673, 0.8445], ["Al", 0.3479, 0.574, 0.4108], ["Al", 0.0138, 0.1737, 0.5874], ["Al", 0.2478, 0.1881, 0.5541], ["O", 0.374, 0.9072, 0.4992], ["O", 0.7538, 0.7759, 0.8919], ["O", 0.1133, 0.5905, 0.906], ["O", 0.1722, 0.7136, 0.3173], ["O", 0.8402, 0.0776, 0.3706], ["Al", 0.0784, 0.0855, 0.4599], ["O", 0.5941, 0.8756, 0.3731], ["O", 0.0673, 0.4447, 0.7665], ["O", 0.1306, 0.2453, 0.4381], ["Al", 0.1849, 0.0686, 0.3718], ["O", 0.125, 0.9143, 0.3376], ["O", 0.9778, 0.9375, 0.4974], ["Al", 0.7027, 0.6475, 0.4638], ["O", 0.8859, 0.3298, 0.3984], ["Al", 0.9591, 0.7896, 0.3557], ["Al", 0.97, 0.0672, 0.8362], ["Al", 0.333, 0.0408, 0.5976], ["O", 0.2012, 0.9852, 0.6421], ["La", 0.7941, 0.9078, 0.5432], ["O", 0.511, 0.6505, 0.416], ["O", 0.987, 0.5846, 0.8147], ["Al", 0.0326, 0.4166, 0.6484], ["Al", 0.8524, 0.2107, 0.6892], ["Al", 0.7562, 0.7487, 0.7486], ["Al", 0.9687, 0.7942, 0.4875], ["Al", 0.4467, 0.8029, 0.34], ["O", 0.0528, 0.4772, 0.3172], ["Al", 0.4554, 0.3409, 0.6435], ["O", 0.4647, 0.8109, 0.6569], ["O", 0.208, 0.5108, 0.6552], ["O", 0.5524, 0.4559, 0.5925], ["O", 0.1483, 0.3976, 0.5627], ["La", 0.7987, 0.4883, 0.5635], ["O", 0.4866, 0.1283, 0.7584], ["Al", 0.5999, 0.8123, 0.4369], ["H", 0.1861, 0.0451, 0.2568], ["H", 0.2587, 0.186, 0.243], ["H", 0.4874, 0.3749, 0.2526], ["H", 0.0442, 0.0927, 0.2735], ["H", 0.5443, 0.8781, 0.8806], ["H", 0.2407, 0.4903, 0.8778], ["H", 0.5492, 0.1941, 0.8213], ["H", 0.1468, 0.6796, 0.9046]]}, "structure_after_r2scan": {"lattice_angstrom": [[12.271, 0.0, 0.0], [-6.135, 10.627, 0.0], [0.0, 0.0, 26.011]], "sites_fractional": [["Mo", 0.2542, 0.7012, 0.0721], ["Te", 0.9223, 0.3663, 0.0032], ["Te", 0.922, 0.3679, 0.142], ["Mo", 0.4249, 0.0337, 0.0706], ["Te", 0.087, 0.7034, 0.0043], ["Te", 0.0869, 0.6991, 0.1419], ["Mo", 0.2554, 0.2016, 0.0721], ["Te", 0.9234, 0.8692, 0.0035], ["Te", 0.9213, 0.867, 0.1429], ["Mo", 0.4232, 0.5355, 0.0723], ["Te", 0.0882, 0.1997, 0.0028], ["Te", 0.0902, 0.2024, 0.1421], ["Mo", 0.5852, 0.8643, 0.0727], ["Te", 0.2558, 0.5337, 0.0037], ["Te", 0.2547, 0.534, 0.1413], ["Mo", 0.5888, 0.3675, 0.0702], ["Te", 0.2544, 0.0334, 0.0034], ["Te", 0.2601, 0.0348, 0.1401], ["Mo", 0.7551, 0.7027, 0.0721], ["Te", 0.4208, 0.3683, 0.0022], ["Te", 0.4242, 0.3691, 0.1399], ["Mo", 0.9244, 0.0347, 0.0733], ["Te", 0.5876, 0.7003, 0.0029], ["Te", 0.5884, 0.7004, 0.1424], ["Mo", 0.7553, 0.2024, 0.0727], ["Te", 0.421, 0.8647, 0.0022], ["Te", 0.4205, 0.8673, 0.1415], ["Mo", 0.9209, 0.5332, 0.0719], ["Te", 0.5908, 0.2008, 0.0015], ["Te", 0.588, 0.2018, 0.1408], ["Mo", 0.0877, 0.868, 0.0734], ["Te", 0.7562, 0.5371, 0.0022], ["Te", 0.7538, 0.5332, 0.1402], ["Mo", 0.0878, 0.3658, 0.0721], ["Te", 0.7549, 0.033, 0.0058], ["Te", 0.754, 0.0337, 0.1415], ["O", 0.7127, 0.3997, 0.3301], ["O", 0.6223, 0.1298, 0.3669], ["Al", 0.1968, 0.1251, 0.6594], ["Al", 0.4069, 0.2151, 0.7508], ["Al", 0.0075, 0.5856, 0.293], ["O", 0.1341, 0.0598, 0.2404], ["O", 0.9576, 0.0819, 0.2948], ["O", 0.5755, 0.339, 0.514], ["La", 0.4423, 0.5057, 0.808], ["O", 0.0556, 0.2055, 0.7993], ["O", 0.2506, 0.3734, 0.7469], ["O", 0.5096, 0.3754, 0.7649], ["O", 0.0791, 0.0891, 0.7089], ["O", 0.6401, 0.3233, 0.4185], ["O", 0.4759, 0.395, 0.3551], ["O", 0.237, 0.4525, 0.8451], ["O", 0.0969, 0.7706, 0.5043], ["O", 0.6673, 0.5647, 0.2717], ["O", 0.8727, 0.8347, 0.6979], ["Al", 0.5056, 0.7849, 0.7163], ["O", 0.1971, 0.0605, 0.4415], ["O", 0.228, 0.8669, 0.4153], ["O", 0.5815, 0.9704, 0.5698], ["O", 0.8931, 0.3685, 0.6961], ["O", 0.7585, 0.4228, 0.7704], ["Al", 0.7315, 0.2973, 0.3718], ["Al", 0.7525, 0.9086, 0.8745], ["O", 0.9177, 0.4833, 0.5024], ["O", 0.0845, 0.1633, 0.5259], ["Al", 0.0446, 0.4714, 0.5376], ["Al", 0.2356, 0.7836, 0.5366], ["Al", 0.2485, 0.5375, 0.5892], ["Al", 0.7797, 0.7048, 0.6548], ["Al", 0.457, 0.9174, 0.6174], ["Al", 0.1672, 0.2113, 0.7547], ["Al", 0.6799, 0.0315, 0.392], ["Al", 0.7824, 0.5292, 0.2833], ["O", 0.8837, 0.6735, 0.6208], ["Al", 0.9802, 0.7022, 0.78], ["Al", 0.9356, 0.4746, 0.7525], ["Al", 0.225, 0.8615, 0.3456], ["O", 0.1982, 0.6277, 0.5498], ["O", 0.0495, 0.3922, 0.4801], ["O", 0.8267, 0.8222, 0.3408], ["La", 0.5958, 0.656, 0.3228], ["Al", 0.7095, 0.1399, 0.5574], ["O", 0.7128, 0.258, 0.5971], ["O", 0.4048, 0.6282, 0.7374], ["O", 0.8141, 0.4112, 0.8832], ["O", 0.1142, 0.8502, 0.7655], ["O", 0.9185, 0.0051, 0.6159], ["O", 0.6903, 0.5786, 0.4044], ["O", 0.1551, 0.198, 0.6131], ["Al", 0.621, 0.4308, 0.3779], ["O", 0.2038, 0.2047, 0.3414], ["Al", 0.0961, 0.7298, 0.4362], ["O", 0.4073, 0.5936, 0.5742], ["Al", 0.4831, 0.4033, 0.5289], ["O", 0.4664, 0.0675, 0.6299], ["O", 0.4141, 0.4735, 0.6621], ["Al", 0.303, 0.4951, 0.7011], ["O", 0.6713, 0.1496, 0.6923], ["Al", 0.3604, 0.2604, 0.3249], ["O", 0.8096, 0.6632, 0.5084], ["O", 0.6241, 0.9341, 0.879], ["Al", 0.962, 0.4387, 0.4436], ["Al", 0.9189, 0.9954, 0.6827], ["O", 0.0732, 0.586, 0.4154], ["O", 0.4396, 0.0972, 0.4392], ["O", 0.9847, 0.4841, 0.5998], ["Al", 0.1447, 0.9851, 0.7959], ["O", 0.3338, 0.2304, 0.6947], ["O", 0.3206, 0.3271, 0.5203], ["Al", 0.6059, 0.2095, 0.6479], ["O", 0.9702, 0.7566, 0.4224], ["O", 0.8491, 0.7185, 0.7959], ["O", 0.0472, 0.9888, 0.8392], ["O", 0.9126, 0.6446, 0.3246], ["O", 0.9732, 0.6225, 0.7208], ["O", 0.5861, 0.3365, 0.6726], ["O", 0.6492, 0.507, 0.8545], ["O", 0.6004, 0.2398, 0.8494], ["O", 0.5477, 0.9245, 0.752], ["O", 0.4935, 0.7781, 0.4975], ["O", 0.2577, 0.1437, 0.7838], ["Al", 0.7024, 0.404, 0.8394], ["O", 0.3173, 0.6975, 0.3863], ["Al", 0.8885, 0.9837, 0.3483], ["O", 0.6442, 0.9758, 0.4566], ["Al", 0.2878, 0.9972, 0.4684], ["O", 0.8099, 0.9401, 0.8054], ["O", 0.9715, 0.3436, 0.8533], ["O", 0.2973, 0.5104, 0.4752], ["O", 0.8368, 0.0656, 0.712], ["O", 0.7142, 0.7964, 0.4618], ["O", 0.8763, 0.0665, 0.8864], ["O", 0.7252, 0.1177, 0.7904], ["O", 0.4565, 0.7116, 0.2963], ["La", 0.0774, 0.7657, 0.6592], ["Al", 0.7187, 0.9728, 0.7611], ["Al", 0.4399, 0.6159, 0.5049], ["O", 0.0084, 0.0214, 0.3941], ["O", 0.6653, 0.822, 0.7237], ["Al", 0.1683, 0.3441, 0.493], ["O", 0.6274, 0.6797, 0.8023], ["O", 0.3922, 0.9245, 0.3386], ["O", 0.9611, 0.2468, 0.6412], ["O", 0.2655, 0.0491, 0.5346], ["Al", 0.5671, 0.2259, 0.4718], ["O", 0.3624, 0.2069, 0.6022], ["O", 0.6991, 0.5994, 0.7081], ["O", 0.8955, 0.5246, 0.2445], ["O", 0.5487, 0.5586, 0.5034], ["La", 0.7665, 0.1879, 0.8793], ["O", 0.6159, 0.1344, 0.505], ["O", 0.2912, 0.8639, 0.5965], ["Al", 0.165, 0.5815, 0.3572], ["Al", 0.0908, 0.368, 0.8093], ["Al", 0.5904, 0.0846, 0.753], ["La", 0.049, 0.268, 0.357], ["O", 0.8438, 0.1248, 0.5533], ["Al", 0.6535, 0.4426, 0.7292], ["O", 0.6683, 0.7134, 0.6149], ["O", 0.2173, 0.4689, 0.3708], ["O", 0.376, 0.2599, 0.2586], ["O", 0.3461, 0.113, 0.3486], ["Al", 0.5238, 0.9484, 0.5023], ["Al", 0.974, 0.4867, 0.8678], ["Al", 0.5185, 0.58, 0.6134], ["Al", 0.4545, 0.0727, 0.3718], ["Al", 0.7331, 0.6693, 0.8476], ["Al", 0.3345, 0.5693, 0.4113], ["Al", 0.9992, 0.1677, 0.5877], ["Al", 0.2336, 0.1843, 0.5544], ["O", 0.3596, 0.9022, 0.5001], ["O", 0.7551, 0.7773, 0.8939], ["O", 0.1129, 0.5659, 0.9024], ["O", 0.1597, 0.7103, 0.3183], ["O", 0.8267, 0.0739, 0.3727], ["Al", 0.0645, 0.0821, 0.4605], ["O", 0.5798, 0.8717, 0.3739], ["O", 0.0645, 0.4473, 0.7606], ["O", 0.1182, 0.2419, 0.4384], ["Al", 0.1686, 0.0621, 0.3726], ["O", 0.1075, 0.9073, 0.3384], ["O", 0.9631, 0.9329, 0.4982], ["Al", 0.6873, 0.6413, 0.4632], ["O", 0.8684, 0.3251, 0.4], ["Al", 0.9426, 0.7824, 0.3562], ["Al", 0.9615, 0.0631, 0.8336], ["Al", 0.321, 0.0375, 0.598], ["O", 0.1912, 0.9846, 0.6431], ["La", 0.7782, 0.9018, 0.5435], ["O", 0.4972, 0.6458, 0.4172], ["O", 0.979, 0.5795, 0.8147], ["Al", 0.0191, 0.4107, 0.6502], ["Al", 0.8373, 0.2029, 0.689], ["Al", 0.7449, 0.7459, 0.7517], ["Al", 0.9542, 0.7897, 0.4877], ["Al", 0.4324, 0.7996, 0.3407], ["O", 0.0392, 0.4728, 0.3185], ["Al", 0.4436, 0.3397, 0.6452], ["O", 0.4525, 0.8057, 0.6572], ["O", 0.1952, 0.5041, 0.6555], ["O", 0.5391, 0.4519, 0.5936], ["O", 0.1364, 0.3934, 0.5622], ["La", 0.7877, 0.4861, 0.5644], ["O", 0.4757, 0.1249, 0.7588], ["Al", 0.5858, 0.8077, 0.4372], ["H", 0.1396, 0.9975, 0.2611], ["H", 0.2186, 0.1348, 0.2418], ["H", 0.4444, 0.3311, 0.2421], ["H", 0.0189, 0.0755, 0.2728], ["H", 0.5474, 0.8798, 0.8971], ["H", 0.2197, 0.4929, 0.8739], ["H", 0.5367, 0.19, 0.8242], ["H", 0.1526, 0.6551, 0.9075]]}, "definitions": "The barrier for holes is the channel's valence edge less the insulator's, and that for electrons is the insulator's conduction edge less the channel's. By our own rule, the glass's valence edge passes over one filled level for every 20 anions, which in oxides usually puts it 0.2 to 0.7 eV under the highest, and with nitrogen can put it further. Its conduction edge passes over up to as many empty levels that are spread over fewer than ten atoms.", "run_times": ["r²SCAN and HSE06 on the channel in our DFT code, 2 runs (3 to 12 atoms): 17 to 235 s each on 16 vCPUs (AMD EPYC, Intel Xeon).", "melt, quench and vibrations of the glass with PET-MAD, 6 runs (120 atoms): 2,777 to 2,895 s each on 4 vCPUs (AMD EPYC).", "r²SCAN relaxation of the glass in our DFT code, 6 runs (120 atoms): 106 to 367 s each on 16 vCPUs (AMD EPYC, Intel Xeon).", "levels of the glass in our DFT code, once with HSE06 and twice with dielectric-dependent PBE0, 6 runs (120 atoms): 172 to 497 s each on 16 vCPUs (AMD EPYC, Intel Xeon).", "melt and quench of the film with PET-MAD, 16 runs (177 atoms): 2,687 to 3,466 s each on 4 vCPUs (AMD EPYC).", "relaxation of the sheet on the film with PET-MAD and D3, 16 runs (213 atoms): 375 to 1,069 s each on 4 vCPUs (AMD EPYC, Intel Xeon).", "r²SCAN+rVV10 relaxation of the stack in our DFT code, 16 runs (213 atoms): 80 to 313 s each on 16 vCPUs (AMD EPYC, Intel Xeon)."]}